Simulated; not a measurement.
{"formula": "WO3", "space_group": "P-1", "property": "surface energy and band edges", "of": {"face": "(0 1 0)", "terminations": ["2 O, with W2O3 at 1.71 Å beneath it as cut", "2 O, with W2O4 at 1.74 Å beneath it as cut"]}, "method": {"name": "r²SCAN on a slab, with HSE06 for the band edges that are marked so", "program": "dft", "known_error": "In our tests on ten faces, ionisation energies were on average 0.4 eV off in HSE06 and 0.8 in r²SCAN, and up to 1.1 and 1.7 too low (MgO), and seven faces' affinities 0.3 and 0.4 eV off on average, and up to 0.9 and 1.2; the surface energy is untested."}, "notes": ["The band edges are the crystal's own, and leave out the face's states in the gap, which either side may hold.", "The cut isn't flat, but goes round some atoms.", "The cut breaks 7.0 W–O (2.05 to 2.06 Å) bonds per nm², for the two new faces together.", "The slab's two sides differ, so its energy and stress are their means, and any pair of numbers is in the order of the terminations.", "The slab is bare and stoichiometric. A learned potential (PET-OMat) chose its cut and starting positions, from which r²SCAN relaxed it, with its middle held. A reconstruction may have been missed.", "The values leave out spin–orbit coupling.", "The remaining notes are on the crystal's structure and ground state.", "The gap in r²SCAN is typically 20 to 30% too narrow, by our tests."], "caution": "Some of these results are doubtful; see the notes after them.", "values": {"mean_surface_energy_J_per_m2": 0.6, "ionisation_energy_eV": [8.13, 8.13], "electron_affinity_eV": [6.03, 6.03], "ionisation_energy_hse06_eV": [8.88, 8.88], "electron_affinity_hse06_eV": [5.88, 5.88], "empty_surface_states_below_conduction_bottom_eV": 0.33, "mean_tensile_surface_stress_averaged_over_directions_N_per_m": 2.2, "outer_atoms_move_out_from_slab_middle_A": [{"O": 0.28}, {"O": 0.28}]}, "measured": ["Measured on WO3 (P21/c): electron affinity 6.4 eV."], "structure": {"cell": {"a": 7.361, "b": 7.525, "c": 7.734, "alpha": 89.02, "beta": 89.31, "gamma": 89.33}, "sites": [["W", "2i", 0.2429, 0.022, 0.284], ["W", "2i", 0.2488, 0.5244, 0.2167], ["W", "2i", 0.2514, 0.5292, 0.7192], ["W", "2i", 0.257, 0.0267, 0.7815], ["O", "2i", -0.0001, 0.9667, 0.2828], ["O", "2i", 0.0019, 0.4663, 0.7805], ["O", "2i", 0.2178, 0.5351, 0.4947], ["O", "2i", 0.2154, 0.0342, 1.0052], ["O", "2i", 0.2169, 0.2586, 0.276], ["O", "2i", 0.214, 0.7588, 0.7693], ["O", "2i", 0.2855, 0.7589, 0.2246], ["O", "2i", 0.2835, 0.2585, 0.731], ["O", "2i", 0.2823, 0.488, 0.9947], ["O", "2i", 0.2843, 0.9871, 0.5054], ["O", "2i", 0.4979, 0.4655, 0.282], ["O", "2i", 0.4996, 0.0331, 0.2153]], "relaxed_in": "r²SCAN", "starting_structure": "a measured one from the Crystallography Open Database", "slab": {"atoms": 96, "thickness_A": 22.6, "surface_cell": {"a": 7.36, "b": 7.73, "gamma": 90.7}}}, "ground_state": {"method": "r²SCAN", "program": "dft", "energy_above_hull_meV_per_atom": 0, "magnetic_order": "none"}, "notes_on_the_results": {"notes": ["The surface energy isn't converged with thickness: a thinner slab gives 0.65 J/m².", "Relaxed in a learned potential, the crystal itself gains a little by distorting, which may have lowered this surface energy by up to 0.06 J/m².", "The surface stress isn't converged with thickness: a thinner slab gives 1.4 N/m."]}, "run_times": {"this_property": ["The learned potential PET-OMat, first guess at the structure, which DFT may not use (32 atoms): 20 s on 4 vCPUs (AMD EPYC).", "The learned potential PET-OMat, screening and relaxations of candidate slabs, 3 runs (at most 128 atoms): from 4.5 min (1 face) to 26 min (12 faces) on 16 vCPUs, summing to 36 min.", "r²SCAN relaxation in a fixed cell, 5 runs (9 k-points, cell with vacuum): from 39 s (64 atoms, 12 steps) to 2.0 min (96 atoms, 8 steps) on 16 vCPUs, summing to 6.4 min.", "r²SCAN relaxation in a fixed cell (64 atoms, 9 k-points, cell with vacuum, 9 steps): 4 s on one H100 GPU.", "r²SCAN single point, 2 runs: 21 s (32 atoms, 36 k-points) and 43 s (64 atoms, 9 k-points, cell with vacuum) on 4 vCPUs.", "r²SCAN single point, 11 runs: from 9 s (32 atoms, 36 k-points) to 82 s (96 atoms, 9 k-points, cell with vacuum) on 16 vCPUs (AMD EPYC), summing to 5.0 min.", "r²SCAN single point with band energies, 4 runs: from 7 s (32 atoms, 3×3×3 k-mesh, bands at 1 k-point) to 2.0 min (96 atoms, 9 k-points, bands at 20 k-points, cell with vacuum) on 16 vCPUs (AMD EPYC), summing to 4.3 min.", "r²SCAN single point with band energies (32 atoms, 16 k-points, bands at 1 k-point): 20 s on 4 vCPUs (AMD EPYC).", "HSE06 single point (32 atoms, 3×3×3 k-mesh): 31 s on 32 vCPUs (AMD EPYC).", "HSE06 single point, 3 runs (64 atoms, 4 k-points, cell with vacuum): 24 to 61 min each on 16 vCPUs (AMD EPYC), summing to 2.4 h.", "Together these used 53 vCPU-hours and 4 s of an H100.", "These runs were for 3 cuts of its faces together."]}}